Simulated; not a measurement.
{"series": "Core levels after adsorption of the compounds MCp2 on Ir(111), with a quarter layer of O in fcc hollows (2×2)", "what_changes": "the central atom M", "about": "These values are gathered from the members' own records, and the series may have further members that aren't given here. A pair of members is compared in the methods that have both. The methods disagree on it if two put it in opposite orders, each by more than any stated margin, and it's otherwise too close to tell if one is within that margin. Signs are counted likewise. A percentage is null where the mean size is within the margin. Agreement between methods doesn't show that they're right.", "quantities": [{"quantity": "shift of the named atom's line from the free molecule's, in eV", "methods_and_checks": ["Plane-wave PAW DFT in VASP 6.6.1, as the difference of total energies with and without a core hole, corrected on a surface for the hole's periodic images. Each functional takes the same structure, which r²SCAN+rVV10 in our DFT code relaxed, mostly from a learned potential's proposal. Each element's binding energies are tied to one measured line, so the functionals' agreement on their size shows little, and it's their changes between members that test them. The runs have a frozen core, and on our test molecules r²SCAN's 2p shifts of Al, Si, P and S were on average 6 to 7% larger than all-electron PySCF's, by up to 0.6 eV, and some metals' were off by as large a share or more. A small shift whose initial- and final-state parts nearly cancel can be off by a larger one. A member with unlike atoms of an element gives the sort that its note names. Unless the quantity names an element, that atom can be of another element from one member to the next, as the one that binds comes first. Outside metals each face has its own zero, its vacuum level, so a change of binding energy between faces includes that of their potentials, and spectra wouldn't show it as it stands. Members can differ in their site and coverage, and their own records have the known errors."], "members": [{"member": "MgCp2", "note": "2p3/2 of Mg in MgCp2, bonded to 6 C, and to O and Ir of the surface; counted from free MgCp2's Mg bonded to 10 C; its own record has a doubt; its sort is unchecked against measurements", "r²SCAN": -0.26, "RPBE": -0.37, "PBEsol": -0.26}, {"member": "RuCp2", "note": "3d5/2 of Ru in RuCp2, bonded to H and 10 C; counted from free RuCp2's Ru bonded to 10 C; its own record has a doubt; its sort is unchecked against measurements", "r²SCAN": 0.75, "RPBE": 0.58, "PBEsol": 0.69}], "agreement": {"margin": 0.1, "all methods": {"on_each_member's_sign": {"agree": 2, "disagree": 0}, "on_each_pair's_order": {"agree": 1, "disagree": 0}}, "RPBE against r²SCAN": {"on_each_member's_sign": {"agree": 2, "disagree": 0}, "on_each_pair's_order": {"agree": 1, "disagree": 0}, "mean_difference": -0.14, "mean_absolute_difference_as_percent_of_the_mean_size": 27.7, "mean_absolute_difference_in_changes_between_members_as_percent_of_their_mean_size": 5.9}, "PBEsol against r²SCAN": {"on_each_member's_sign": {"agree": 2, "disagree": 0}, "on_each_pair's_order": {"agree": 1, "disagree": 0}, "mean_difference": -0.03, "mean_absolute_difference_as_percent_of_the_mean_size": 5.9, "mean_absolute_difference_in_changes_between_members_as_percent_of_their_mean_size": 5.9}}}, {"quantity": "C 1s binding energy from the Fermi level, in eV", "methods_and_checks": ["Plane-wave PAW DFT in VASP 6.6.1, as the difference of total energies with and without a core hole, corrected on a surface for the hole's periodic images. Each functional takes the same structure, which r²SCAN+rVV10 in our DFT code relaxed, mostly from a learned potential's proposal. Each element's binding energies are tied to one measured line, so the functionals' agreement on their size shows little, and it's their changes between members that test them. The runs have a frozen core, and on our test molecules r²SCAN's 2p shifts of Al, Si, P and S were on average 6 to 7% larger than all-electron PySCF's, by up to 0.6 eV, and some metals' were off by as large a share or more. A small shift whose initial- and final-state parts nearly cancel can be off by a larger one. A member with unlike atoms of an element gives the sort that its note names. Unless the quantity names an element, that atom can be of another element from one member to the next, as the one that binds comes first. Outside metals each face has its own zero, its vacuum level, so a change of binding energy between faces includes that of their potentials, and spectra wouldn't show it as it stands. Members can differ in their site and coverage, and their own records have the known errors."], "members": [{"member": "MgCp2", "note": "1s of C in MgCp2, bonded to H and 2 C, and to Ir of the surface; its own record has a doubt; its sort is unchecked against measurements", "r²SCAN": 283.69, "RPBE": 283.78, "PBEsol": 283.86}, {"member": "RuCp2", "note": "1s of C in RuCp2, bonded to H, 2 C and Ru, and to Ir of the surface; its own record has a doubt; its sort is unchecked against measurements", "r²SCAN": 284.98, "RPBE": 285.06, "PBEsol": 285.13}], "agreement": {"margin": 0.1, "all methods": {"on_each_member's_sign": {"agree": 2, "disagree": 0}, "on_each_pair's_order": {"agree": 1, "disagree": 0}}, "RPBE against r²SCAN": {"on_each_member's_sign": {"agree": 2, "disagree": 0}, "on_each_pair's_order": {"agree": 1, "disagree": 0}, "mean_difference": 0.085, "mean_absolute_difference_as_percent_of_the_mean_size": 0.0, "mean_absolute_difference_in_changes_between_members_as_percent_of_their_mean_size": 0.8}, "PBEsol against r²SCAN": {"on_each_member's_sign": {"agree": 2, "disagree": 0}, "on_each_pair's_order": {"agree": 1, "disagree": 0}, "mean_difference": 0.16, "mean_absolute_difference_as_percent_of_the_mean_size": 0.1, "mean_absolute_difference_in_changes_between_members_as_percent_of_their_mean_size": 1.6}}}, {"quantity": "shift from the substrate's own line, of a surface atom that the species has changed, in eV", "methods_and_checks": ["Plane-wave PAW DFT in VASP 6.6.1, as the difference of total energies with and without a core hole, corrected on a surface for the hole's periodic images. Each functional takes the same structure, which r²SCAN+rVV10 in our DFT code relaxed, mostly from a learned potential's proposal. Each element's binding energies are tied to one measured line, so the functionals' agreement on their size shows little, and it's their changes between members that test them. The runs have a frozen core, and on our test molecules r²SCAN's 2p shifts of Al, Si, P and S were on average 6 to 7% larger than all-electron PySCF's, by up to 0.6 eV, and some metals' were off by as large a share or more. A small shift whose initial- and final-state parts nearly cancel can be off by a larger one. A member with unlike atoms of an element gives the sort that its note names. Unless the quantity names an element, that atom can be of another element from one member to the next, as the one that binds comes first. Outside metals each face has its own zero, its vacuum level, so a change of binding energy between faces includes that of their potentials, and spectra wouldn't show it as it stands. Members can differ in their site and coverage, and their own records have the known errors."], "members": [{"member": "MgCp2", "note": "4f7/2 of surface Ir bonded to 9 Ir, and to C of the species; its own record has a doubt; its sort is unchecked against measurements", "r²SCAN": -0.44, "RPBE": -0.43, "PBEsol": -0.41}, {"member": "RuCp2", "note": "4f7/2 of surface Ir bonded to 9 Ir, and to C of the species; its own record has a doubt; its sort is unchecked against measurements", "r²SCAN": -0.33, "RPBE": -0.32, "PBEsol": -0.32}], "agreement": {"margin": 0.1, "all methods": {"on_each_member's_sign": {"agree": 2, "disagree": 0}, "on_each_pair's_order": {"agree": 0, "disagree": 0, "too_close_to_tell": 1}}, "RPBE against r²SCAN": {"on_each_member's_sign": {"agree": 2, "disagree": 0}, "on_each_pair's_order": {"agree": 1, "disagree": 0}, "mean_difference": 0.01, "mean_absolute_difference_as_percent_of_the_mean_size": 2.6, "mean_absolute_difference_in_changes_between_members_as_percent_of_their_mean_size": 0.0}, "PBEsol against r²SCAN": {"on_each_member's_sign": {"agree": 2, "disagree": 0}, "on_each_pair's_order": {"agree": 0, "disagree": 0, "too_close_to_tell": 1}, "mean_difference": 0.02, "mean_absolute_difference_as_percent_of_the_mean_size": 5.2, "mean_absolute_difference_in_changes_between_members_as_percent_of_their_mean_size": 18.2}}}]}